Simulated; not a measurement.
{"material": "amorphous SiO₂/largely crystalline HfO₂ with an oxide layer of 75% P and 25% Nd", "family": "dipole layers between amorphous silica and largely crystalline hafnia", "design": {"dopant": "P", "codopant": "Nd", "share": 25}, "added_cations_1e14_per_cm2": {"Nd": 1.81, "P": 5.44}, "method": "Learned potentials made this structure. NEP89 quenched the two films, and PET-MAD relaxed them, and then, with every mass set to 25 u, melted the middle of the stack at 5000 K, held it at 3200 K for 4.5 ps, cooled it to 1400 K in 9 ps and then to 100 K, and relaxed it. r²SCAN in our DFT code at 500 eV (PAW, Γ point, dipole correction) then relaxed it for up to 12 steps, towards 0.12 eV/Å. Atoms tagged 0 stayed where the potentials put them, and those tagged 2 moved as one body. The undoped stacks' and crystalline oxides' values were calculated beforehand in our DFT code, with the same PAW files. A threshold shift is the vacuum step of a blank, which is the same stack with a layer of HfO₂, less this stack's. The learned potential is poor for open 4f shells, so it melted La in place of Nd, and only the DFT relaxation tells the two apart. There Nd is trivalent, with its 4f electrons held in the core, so their levels are left out of the gap. In trials with P alone, no chain of bonds joined the silica to the hafnia in 3 of 16 cells. The shift of such a cell is that of two separate faces with the oxide between them, and not of a bonded gate stack.", "check_against_measurements": "This method missed its check: for six elements, differences between mean shifts were 0.32 V off, where 0.25 was allowed and predicting no change gives 0.44. That supports a large change's direction, and not its size. The other quantities are unchecked. No measured shift was compared for Nd. No measured shift was compared for P.", "limits": "There is no silicon channel, gate metal or fixed charge, and the layer was put at the interface by hand. The potentials have no explicit long-range electrostatics. PET-MAD's energies favour large dipoles more than r²SCAN's do, so it probably exaggerates differences between layers. The slab's free faces can set its gap. The melt's height is fixed by an assumed volume for each oxide, which the added thickness mostly repeats.", "note": "This is one small glass. Its step scatters from glass to glass by 0.6 to 1.2 V, depending on the layer, so only the mean of many is a prediction. A state's shares are as our DFT code divides it among the atoms, and another division would give other shares.", "caution": "Some of these results are doubtful; see the notes after them.", "zero_of_the_shifts": "The blank only adds HfO₂ to HfO₂, which should shift nothing, yet its vacuum step lies 0.26 ± 0.05 V from that of the stack with no layer, for an unknown cause. So the zero of these shifts is unsure by about that much, and those from the blank were mostly more negative than the measured ones.", "threshold_shift_of_all_cells_V": {"mean": -0.706, "standard_error": 0.099, "cells": 126, "mean_from_the_stack_with_no_layer": -0.432}, "r2SCAN": {"vacuum_step_hafnia_less_silica_eV": -1.753, "slab_gap_eV": 4.217, "highest_filled_state_shares": {"O": 0.95, "Si": 0.05, "Hf": 0.0, "P": 0.0, "Nd": 0.0}, "lowest_empty_state_shares": {"O": 0.4, "Si": 0.0, "Hf": 0.6, "P": 0.0, "Nd": 0.0}, "threshold_shift_V": -0.077, "largest_force_left_eV_per_angstrom": 0.1, "dopants": {"Nd": {"effective_coordination_number": 4.51, "oxygen_bond_angstrom": 2.31, "share_of_its_oxygens_on_Si": 0.0, "share_of_its_oxygens_on_Hf": 0.33}, "P": {"effective_coordination_number": 3.87, "oxygen_bond_angstrom": 1.537, "share_of_its_oxygens_on_Si": 0.14, "share_of_its_oxygens_on_Hf": 0.45}}, "Si_O_Si_bridges": 47, "oxygens_on_one_Si": 3, "O_O_bonds": 0}, "structure_from_the_learned_potentials": {"cell_angstrom": [10.5, 10.5, 30.0], "elements": "O O Si O O Si O O O O Si Si O Si O O Si Si Si O Si O O O Si Si O O O O Si Si O O O O Si O O O O O Si O Si Si O Si O O O O Si O O O O O O O O Si O Si Si Si O O Si O O O O O Hf O O O O O O Hf Hf Hf Hf O Hf Hf O O O O O O O Hf O Hf O O O O O O Hf O Hf Hf O O Hf O Hf O O O O O Hf Hf Hf O O Hf O O O Hf O O O Hf Hf O O Hf O O O O Hf Hf O O O P O O O O P O O O Nd O O O Nd O P O O P P P O O O O", "tags": "10011100110111100111001010010100011010000001010000110001011001111111010121122121211112211111222221211221122211222122111111112222111221221211222211111111111111111111111111", "positions_angstrom": [[9.922, 5.443, 10.837], [4.109, 6.675, 7.333], [1.584, 4.051, 7.857], [9.38, 9.715, 11.94], [6.866, 5.72, 11.062], [0.71, 4.464, 10.798], [2.352, 7.379, 5.58], [8.678, 5.124, 7.474], [3.509, 2.042, 10.123], [8.646, 3.362, 9.493], [1.629, 8.667, 6.301], [8.407, 5.61, 11.659], [0.336, 7.772, 12.847], [1.699, 8.798, 9.55], [6.771, 10.089, 12.059], [1.655, 8.47, 7.927], [7.398, 9.168, 8.39], [3.256, 8.064, 12.273], [8.117, 10.39, 11.225], [3.846, 3.706, 12.368], [3.836, 0.393, 6.158], [2.869, 3.189, 7.389], [3.597, 6.566, 12.796], [0.127, 3.354, 7.692], [3.346, 5.197, 11.917], [7.943, 5.652, 6.11], [7.91, 9.407, 5.29], [0.256, 8.439, 10.174], [6.96, 10.434, 7.469], [2.656, 8.1, 10.763], [5.672, 6.67, 7.753], [6.789, 10.482, 5.849], [5.194, 10.15, 5.608], [2.211, 10.341, 9.58], [4.476, 9.102, 12.437], [5.534, 3.272, 6.515], [9.88, 8.233, 11.532], [0.074, 8.82, 5.813], [6.182, 8.06, 8.449], [6.534, 6.389, 6.422], [7.602, 4.289, 5.237], [2.514, 9.981, 5.906], [3.943, 3.288, 6.159], [4.829, 10.301, 10.112], [9.007, 8.393, 6.015], [5.23, 10.329, 11.693], [3.984, 0.674, 7.764], [2.973, 6.073, 6.327], [8.116, 2.613, 7.14], [3.692, 1.853, 5.404], [8.402, 1.445, 11.206], [1.598, 4.418, 9.441], [9.042, 3.619, 7.988], [3.614, 4.779, 5.505], [7.008, 1.477, 5.204], [4.211, 5.507, 10.587], [8.846, 6.849, 5.463], [1.748, 5.083, 11.873], [0.147, 2.962, 11.13], [8.65, 8.45, 7.614], [5.913, 5.393, 8.721], [3.622, 0.618, 9.34], [8.321, 3.936, 11.978], [9.01, 2.903, 11.0], [4.476, 2.618, 11.322], [5.725, 4.978, 10.252], [8.617, 7.304, 11.414], [5.693, 3.366, 10.543], [7.038, 2.917, 5.974], [7.899, 9.744, 9.776], [1.665, 5.462, 7.078], [4.858, 1.319, 12.225], [0.46, 5.974, 24.79], [9.137, 3.989, 19.152], [2.516, 4.296, 20.606], [8.1, 7.715, 22.781], [5.38, 0.72, 22.976], [2.812, 6.907, 16.33], [8.145, 2.464, 24.735], [4.009, 9.44, 21.161], [0.455, 2.474, 24.795], [5.287, 9.41, 19.516], [2.709, 7.719, 20.682], [10.234, 5.747, 19.113], [5.353, 6.015, 19.466], [0.453, 9.477, 24.796], [6.852, 4.215, 24.362], [7.984, 7.706, 20.672], [9.285, 9.463, 21.121], [4.24, 0.752, 19.421], [6.393, 4.28, 19.159], [6.714, 5.97, 20.974], [8.1, 4.213, 22.777], [8.145, 9.46, 24.741], [5.379, 4.22, 22.972], [1.602, 7.725, 24.367], [0.13, 0.722, 22.978], [2.708, 0.748, 20.671], [2.85, 7.731, 22.78], [3.936, 2.589, 21.112], [7.928, 6.026, 15.688], [8.1, 0.712, 22.783], [5.379, 7.723, 22.974], [1.472, 2.39, 20.815], [5.119, 2.693, 19.373], [0.128, 7.725, 22.98], [4.264, 2.471, 23.262], [6.851, 7.716, 24.365], [6.746, 9.564, 20.928], [6.684, 2.315, 20.657], [1.6, 0.725, 24.37], [8.149, 5.959, 24.736], [9.516, 2.469, 23.264], [9.215, 2.462, 21.161], [5.703, 2.468, 24.79], [2.896, 9.476, 24.74], [6.809, 0.301, 18.63], [1.533, 9.425, 20.608], [7.8, 4.172, 20.667], [0.025, 9.508, 19.28], [10.494, 2.498, 19.399], [2.214, 0.651, 16.304], [4.013, 7.749, 19.134], [7.941, 0.697, 20.692], [2.851, 4.223, 22.776], [2.901, 5.975, 24.731], [2.898, 2.478, 24.738], [9.518, 5.969, 23.263], [9.56, 7.792, 19.265], [8.281, 6.052, 18.104], [3.955, 5.993, 21.111], [9.514, 9.472, 23.267], [6.849, 0.715, 24.367], [6.508, 7.764, 19.281], [5.707, 5.969, 24.786], [4.268, 5.972, 23.258], [9.222, 5.889, 21.019], [0.13, 4.22, 22.978], [1.113, 4.196, 19.14], [1.411, 6.253, 20.389], [1.605, 4.222, 24.365], [4.263, 9.472, 23.265], [5.702, 9.468, 24.793], [2.85, 0.729, 22.783], [6.159, 7.067, 14.269], [7.424, 6.67, 17.055], [6.885, 0.552, 16.028], [2.424, 8.642, 13.65], [9.385, 0.71, 19.287], [0.709, 7.829, 15.399], [1.103, 0.863, 17.231], [5.416, 1.992, 17.434], [1.492, 0.72, 18.81], [10.486, 10.216, 17.187], [4.766, 7.996, 15.887], [8.241, 5.811, 13.341], [8.44, 8.104, 14.271], [5.056, 9.89, 17.293], [8.812, 9.87, 15.61], [0.314, 2.181, 17.296], [1.425, 7.283, 16.808], [0.298, 9.938, 14.212], [5.908, 6.306, 17.231], [6.044, 0.616, 17.285], [0.916, 8.605, 14.027], [7.657, 6.808, 14.307], [0.52, 6.14, 17.202], [7.47, 8.184, 16.797], [3.894, 4.33, 19.146], [1.447, 8.312, 17.925]]}, "structure_after_r2SCAN": {"cell_angstrom": [10.5, 10.5, 30.0], "elements": "O O Si O O Si O O O O Si Si O Si O O Si Si Si O Si O O O Si Si O O O O Si Si O O O O Si O O O O O Si O Si Si O Si O O O O Si O O O O O O O O Si O Si Si Si O O Si O O O O O Hf O O O O O O Hf Hf Hf Hf O Hf Hf O O O O O O O Hf O Hf O O O O O O Hf O Hf Hf O O Hf O Hf O O O O O Hf Hf Hf O O Hf O O O Hf O O O Hf Hf O O Hf O O O O Hf Hf O O O P O O O O P O O O Nd O O O Nd O P O O P P P O O O O", "tags": "10011100110111100111001010010100011010000001010000110001011001111111010121122121211112211111222221211221122211222122111111112222111221221211222211111111111111111111111111", "positions_angstrom": [[9.962, 5.494, 10.822], [4.109, 6.675, 7.333], [1.584, 4.051, 7.857], [9.444, 9.804, 11.887], [6.944, 5.76, 11.012], [0.744, 4.508, 10.792], [2.352, 7.379, 5.58], [8.678, 5.124, 7.474], [3.554, 2.072, 10.119], [8.65, 3.413, 9.503], [1.629, 8.667, 6.301], [8.46, 5.679, 11.655], [0.424, 7.9, 12.822], [1.753, 8.816, 9.538], [6.832, 10.147, 12.046], [1.655, 8.47, 7.927], [7.398, 9.168, 8.39], [3.339, 8.092, 12.24], [8.16, 10.454, 11.19], [3.861, 3.73, 12.369], [3.836, 0.393, 6.158], [2.869, 3.189, 7.389], [3.627, 6.604, 12.81], [0.127, 3.354, 7.692], [3.383, 5.23, 11.932], [7.943, 5.652, 6.11], [7.91, 9.407, 5.29], [0.31, 8.486, 10.162], [6.96, 10.434, 7.469], [2.719, 8.109, 10.738], [5.672, 6.67, 7.753], [6.789, 10.482, 5.849], [5.194, 10.15, 5.608], [2.26, 10.357, 9.589], [4.579, 9.103, 12.384], [5.534, 3.272, 6.515], [9.935, 8.312, 11.514], [0.074, 8.82, 5.813], [6.182, 8.06, 8.449], [6.534, 6.389, 6.422], [7.602, 4.289, 5.237], [2.514, 9.981, 5.906], [3.943, 3.288, 6.159], [4.895, 10.346, 10.089], [9.007, 8.393, 6.015], [5.291, 10.365, 11.668], [3.984, 0.674, 7.764], [2.973, 6.073, 6.327], [8.116, 2.613, 7.14], [3.692, 1.853, 5.404], [8.419, 1.513, 11.202], [1.626, 4.431, 9.435], [9.042, 3.619, 7.988], [3.614, 4.779, 5.505], [7.008, 1.477, 5.204], [4.27, 5.552, 10.621], [8.846, 6.849, 5.463], [1.787, 5.131, 11.858], [0.172, 3.013, 11.133], [8.65, 8.45, 7.614], [5.913, 5.393, 8.721], [3.663, 0.644, 9.342], [8.391, 4.007, 12.02], [9.036, 2.97, 11.009], [4.506, 2.646, 11.332], [5.771, 5.006, 10.262], [8.682, 7.373, 11.41], [5.738, 3.4, 10.581], [7.038, 2.917, 5.974], [7.92, 9.778, 9.758], [1.665, 5.462, 7.078], [4.895, 1.34, 12.221], [0.628, 6.278, 24.704], [9.329, 4.285, 19.073], [2.712, 4.59, 20.516], [8.268, 8.019, 22.695], [5.548, 1.024, 22.89], [2.952, 7.25, 16.234], [8.312, 2.767, 24.65], [4.191, 9.736, 21.074], [0.622, 2.778, 24.709], [5.482, 9.718, 19.444], [2.895, 8.022, 20.59], [10.423, 6.044, 19.058], [5.548, 6.315, 19.399], [0.621, 9.78, 24.71], [7.02, 4.518, 24.277], [8.169, 8.014, 20.592], [9.463, 9.772, 21.038], [4.419, 1.048, 19.324], [6.576, 4.583, 19.078], [6.904, 6.27, 20.893], [8.268, 4.516, 22.692], [8.312, 9.764, 24.656], [5.547, 4.523, 22.887], [1.77, 8.029, 24.281], [0.297, 1.026, 22.893], [2.886, 1.036, 20.572], [3.018, 8.035, 22.694], [4.124, 2.891, 21.015], [8.087, 6.297, 15.664], [8.268, 1.015, 22.697], [5.547, 8.026, 22.889], [1.659, 2.669, 20.718], [5.309, 2.988, 19.266], [0.295, 8.028, 22.894], [4.432, 2.774, 23.176], [7.018, 8.019, 24.28], [6.92, 9.872, 20.869], [6.864, 2.614, 20.558], [1.768, 1.028, 24.284], [8.317, 6.263, 24.65], [9.683, 2.773, 23.179], [9.391, 2.768, 21.078], [5.871, 2.772, 24.704], [3.063, 9.78, 24.655], [7.015, 0.591, 18.592], [1.713, 9.718, 20.524], [7.985, 4.464, 20.576], [0.208, 9.809, 19.188], [10.688, 2.799, 19.298], [2.377, 0.916, 16.201], [4.202, 8.06, 19.032], [8.125, 0.997, 20.603], [3.019, 4.526, 22.691], [3.068, 6.278, 24.645], [3.066, 2.781, 24.653], [9.685, 6.272, 23.178], [9.755, 8.088, 19.209], [8.449, 6.351, 18.082], [4.144, 6.3, 21.025], [9.681, 9.775, 23.182], [7.017, 1.018, 24.282], [6.7, 8.075, 19.216], [5.875, 6.272, 24.701], [4.435, 6.275, 23.173], [9.407, 6.186, 20.95], [0.297, 4.523, 22.893], [1.304, 4.5, 19.073], [1.605, 6.55, 20.321], [1.773, 4.526, 24.279], [4.431, 9.776, 23.18], [5.87, 9.771, 24.708], [3.018, 1.032, 22.698], [6.253, 7.325, 14.306], [7.629, 6.984, 17.015], [7.231, 0.84, 16.01], [2.525, 8.766, 13.584], [9.58, 1.016, 19.216], [0.794, 8.108, 15.368], [1.275, 1.149, 17.132], [5.67, 2.267, 17.341], [1.679, 0.978, 18.708], [10.629, 10.53, 17.082], [4.931, 8.253, 15.908], [8.212, 5.937, 13.33], [8.557, 8.289, 14.16], [5.324, 10.178, 17.179], [9.024, 10.049, 15.493], [0.531, 2.488, 17.22], [1.567, 7.58, 16.738], [0.434, 10.143, 14.074], [6.101, 6.653, 17.187], [6.32, 0.899, 17.21], [1.022, 8.789, 13.943], [7.745, 7.02, 14.264], [0.702, 6.415, 17.149], [7.746, 8.489, 16.759], [4.08, 4.625, 19.056], [1.59, 8.612, 17.855]]}, "notes_on_the_results": {"known_limit": "Where our DFT code holds a lanthanide's 4f shell in the core, it uses pslibrary's PAW files with an added f projector. That projector was set by agreement with VASP, so a repeat in VASP isn't wholly independent. "}, "run_times": ["melt and quench of 2 cells with the learned potential PET-MAD, 64 runs (170 atoms): 2,519 to 5,143 s each on 4 vCPUs (AMD EPYC, Intel Xeon).", "r²SCAN relaxation in our DFT code, 127 runs (170 atoms): 147 to 1,183 s each on 16 vCPUs (AMD EPYC, Intel Xeon).", "HSE06 single point in our DFT code, 4 runs (170 atoms): 701 to 963 s each on 16 vCPUs (Intel Xeon).", "r²SCAN relaxation in our DFT code (170 atoms): 905 s on 16 vCPUs (Intel Xeon)."]}